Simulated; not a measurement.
{"formula": "NaW2O5(AsO4)", "space_group": "P2_12_12_1", "property": "point defect", "of": {"defect": "N on O's site", "site": ["O", "4a", 0.1048, 0.7521, 0.1965]}, "method": {"name": "DD-RSH-CAM supercell at one k-point, with the atoms held where r²SCAN left them after a search in PBEsol, and corrected for its size", "program": "VASP 6.6.1, with our DFT code for the band gap and the permittivities, and pydefect 0.10.1 for the correction", "known_error": "Four deep acceptors' levels were 0.4 to 1.2 eV deeper than measured."}, "notes": ["The remaining notes are on the crystal's structure and ground state.", "The gap in r²SCAN is typically 20 to 30% too narrow, by our tests."], "caution": "Some of these results are doubtful; see the notes after them.", "values": {"host_band_gap_eV": 4.68, "stable_charges": [3, -1], "further_charges_may_be_stable": true, "transition_levels": [{"charges": "+3/-1", "above_valence_band_eV": 2.81, "below_conduction_band_eV": 1.88}]}, "structure": {"cell": {"a": 4.91, "b": 8.693, "c": 16.613}, "sites": [["Na", "4a", 0.18, 0.0179, 0.3908], ["W", "4a", 0.1116, 0.1091, 0.6547], ["W", "4a", 0.1389, 0.6178, 0.4567], ["As", "4a", 0.1308, 0.2292, 0.2293], ["O", "4a", 0.0131, 0.2709, 0.1381], ["O", "4a", 0.048, 0.7514, 0.8991], ["O", "4a", 0.1048, 0.649, 0.7457], ["O", "4a", 0.1048, 0.7521, 0.1965], ["O", "4a", 0.1295, 0.4466, 0.8708], ["O", "4a", 0.1356, 0.9726, 0.0822], ["O", "4a", 0.1542, 0.2028, 0.9781], ["O", "4a", 0.2195, 0.4987, 0.0285], ["O", "4a", 0.2206, 0.0453, 0.2437]], "relaxed_in": "r²SCAN", "starting_structure": "a calculated one from the Materials Project"}, "ground_state": {"method": "r²SCAN", "program": "our DFT code", "energy_above_hull_meV_per_atom": 0, "magnetic_order": "none"}, "notes_on_the_results": {"notes": ["Charges from +3 to −1 were calculated, in a supercell of 104 atoms whose images lie 9.8 Å apart. There, at one mean-value k-point, away from Γ, VASP relaxed 18 defect structures with PBEsol, and then, with r²SCAN, the best at each charge that the defect held. A relaxation stops, often at its first step in the second functional, once it is predicted to gain under 4 meV more in the first or 8 meV in the second, and that gain is counted. One that runs out of steps may have up to 50 meV left. The size correction (after Kumagai and Oba) uses a static permittivity of 14 to 114 by axis. Of three sites it is on the one that is lowest at a charge of −1, by 0.68 and 0.72 eV in PBEsol. Its other charges were started only there, and on another site its levels may differ. Of the nine sites that O has, only three were calculated.", "VASP then ran DD-RSH-CAM on five of the defect's structures and on the perfect cell, with the atoms held. Those are the states that were stable in r²SCAN or might become so, and the hybrid hasn't tested any other charge. The valence-band top is the perfect cell's highest level, moved by r²SCAN's step from its k-point to the true top, and the gap of 4.7 eV is DD-RSH-CAM's by our DFT code. These values leave out spin–orbit coupling, which narrows the ground state's gap by 0.02 eV. DD-RSH-CAM's share of exact exchange falls from 100% at short range to 25% at long range, which is the inverse of the crystal's electronic permittivity, and is half way between at 0.4 Å. Where a band edge is made of d levels whose shell isn't full, DD-RSH-CAM's gap can be far too wide: by 1 to 3 eV in the monoxides from MnO to NiO (Liu et al., 2020, J. Phys.: Condens. Matter 32, 015502). In our tests it is 0.7 eV too wide in TiO₂, whose shell is empty, and in LiCoO₂, whose cobalt has no moment, it is 6.5 eV where HSE06 gives 4.2.", "As the Fermi level rises through the gap, the defect's charge goes from +3 to −1. (+3/−1) lies 2.81 eV above the valence-band top and 1.88 eV below the conduction-band bottom. It takes more than one electron at once (negative U), and there the charge +2 lies 0.02 eV higher, +1 lies 0.48 eV higher and 0 lies 0.23 eV higher.", "Counting from the valence-band top, the study from r²SCAN's energies, in HSE06's gap of 3.2 eV, has (+3/−1) at 1.73 eV. That puts (+3/−1) 1.48 eV below HSE06's conduction-band bottom.", "At a charge of −1, it has 1 As at 1.74 Å and 1 W at 1.82 Å, where O had 1 As at 1.70 Å and 1 W at 1.97 Å. At a charge of +3, it has 1 O at 1.18 Å, where O had 1 As at 1.70 Å and 1 W at 1.97 Å (of which 1 W is now 2.30 Å away and 1 As is now 2.05 Å away), and one O atom has moved 1.8 Å towards the defect's site.", "At a charge of +3, DD-RSH-CAM leaves a force of 1.7 eV/Å, net of any in the perfect cell, on an atom, so that state might gain up to some tenths of an eV by relaxing.", "No charge more positive than +3 was calculated, though it may reach one, so a level may be missing. Only the nearest neighbours are listed, so longer bonds may be left out."]}, "run_times": {"this_property": ["Our DFT code, r²SCAN DFPT permittivity and Born charges with their ground state (52 atoms, 30 k-points, further k-points of its own for the field's response): 5.0 min on 16 vCPUs (Intel Xeon).", "Our DFT code, RPA@r²SCAN dielectric matrix at one q-point with its ground state (52 atoms, 2 k-points, 2,958 empty bands, 100 eV screening cutoff): 2.5 min on 16 vCPUs (AMD EPYC).", "Our DFT code, DD-RSH-CAM single point (52 atoms, 18 k-points): 9.7 min on 32 vCPUs (AMD EPYC).", "Our DFT code, r²SCAN single point (52 atoms, 12 k-points): 44 s on 4 vCPUs (AMD EPYC).", "Our DFT code, HSE06 single point (52 atoms, 18 k-points): 5.4 min on 32 vCPUs (AMD EPYC).", "Our DFT code, r²SCAN single point with band energies (52 atoms, 30 k-points, bands at 4 k-points): 25 s on 16 vCPUs (AMD EPYC).", "Our DFT code, r²SCAN DFPT Γ-point phonons, permittivity and Born charges with their ground state (52 atoms, 30 k-points, further k-points of its own for the field's response): 9.4 min on 16 vCPUs (AMD EPYC).", "pydefect, finite-size charge corrections, 24 runs: 2 to 4 s each on 4 vCPUs, summing to 70 s.", "Its runs, timed or not, include those on the perfect crystal, and the semilocal search for the defect's structures."]}}